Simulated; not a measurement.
{"series": "AlN with n Mg on cation sites and n Zr on cation sites, in a cell of 48 formula units, as a film at +2% strain", "what_changes": "the number n", "about": "These values are gathered from the members' own records, and the series may have further members that aren't given here. A pair of members is compared in the methods that have both. The methods disagree on it if two put it in opposite orders, each by more than any stated margin, and it's otherwise too close to tell if one is within that margin. Signs are counted likewise. A percentage is null where the mean size is within the margin. Agreement between methods doesn't show that they're right.", "quantities": [{"quantity": "the wurtzite phase's gap, in eV", "methods_and_checks": ["DFT, from structures that the learned potential PET-MAD proposed. Each semilocal functional has its own relaxations, and any other method is a single point on those of r²SCAN+rVV10. A film is a bulk cell, strained from its own composition's stress-free wurtzite phase. The gap counts a defect's level. The nearest checks against measurements follow. The HSE06 gap, against AlScN, AlBN, AlYN and ZnMgO films: 12% off on 13 values (mark 10%); the changes are 39% off; 7 of 8 go the right way. This missed our marks."], "members": [{"member": "n = 0 (Al48N48)", "r²SCAN+rVV10": 4.47, "r²SCAN": 4.48, "PBEsol": 3.7, "LDA": 4.0, "HSE06": 5.2, "G₀W₀@r²SCAN": 5.96}, {"member": "n = 4 (Al40Mg4Zr4N48)", "r²SCAN+rVV10": 2.83, "r²SCAN": 2.85, "PBEsol": 2.42, "LDA": 2.39, "HSE06": 3.63}, {"member": "n = 8 (Al32Mg8Zr8N48)", "r²SCAN+rVV10": 2.16, "r²SCAN": 2.19, "PBEsol": 1.78, "LDA": 1.72, "HSE06": 2.95}], "agreement": {"margin": 0.03, "all methods": {"on_each_member's_sign": {"agree": 3, "disagree": 0}, "on_each_pair's_order": {"agree": 3, "disagree": 0}}, "r²SCAN against r²SCAN+rVV10": {"on_each_member's_sign": {"agree": 3, "disagree": 0}, "on_each_pair's_order": {"agree": 3, "disagree": 0}, "mean_difference": 0.02, "mean_absolute_difference_as_percent_of_the_mean_size": 0.6, "mean_absolute_difference_in_changes_between_members_as_percent_of_their_mean_size": 0.9}, "PBEsol against r²SCAN+rVV10": {"on_each_member's_sign": {"agree": 3, "disagree": 0}, "on_each_pair's_order": {"agree": 3, "disagree": 0}, "mean_difference": -0.52, "mean_absolute_difference_as_percent_of_the_mean_size": 16.5, "mean_absolute_difference_in_changes_between_members_as_percent_of_their_mean_size": 16.9}, "LDA against r²SCAN+rVV10": {"on_each_member's_sign": {"agree": 3, "disagree": 0}, "on_each_pair's_order": {"agree": 3, "disagree": 0}, "mean_difference": -0.45, "mean_absolute_difference_as_percent_of_the_mean_size": 14.3, "mean_absolute_difference_in_changes_between_members_as_percent_of_their_mean_size": 1.3}, "HSE06 against r²SCAN+rVV10": {"on_each_member's_sign": {"agree": 3, "disagree": 0}, "on_each_pair's_order": {"agree": 3, "disagree": 0}, "mean_difference": 0.773, "mean_absolute_difference_as_percent_of_the_mean_size": 24.5, "mean_absolute_difference_in_changes_between_members_as_percent_of_their_mean_size": 3.0}}}, {"quantity": "the barrier to uniform reversal by the layered hexagonal structure, in meV per formula unit", "methods_and_checks": ["DFT, from structures that the learned potential PET-MAD proposed. Each semilocal functional has its own relaxations, and any other method is a single point on those of r²SCAN+rVV10. A film is a bulk cell, strained from its own composition's stress-free wurtzite phase. A barrier is its top over the starting state, so it leaves out the larger climb from any lower structure on the way. Barriers have no measured values. The nearest checks against measurements follow, for r²SCAN+rVV10. The steepest slope of a uniform reversal's energy against its polarisation, in stress-free cells, against alloy films' coercive fields: 4.0 times as large on 9 values (mark 50%). This missed our marks. In clamped AlScN it's 6 times. Films switch by nuclei and moving walls. That slope's relative changes, against those of coercive fields: the changes are 39% off; 12 of 14 go the right way. This met our marks."], "members": [{"member": "n = 0 (Al48N48)", "r²SCAN+rVV10": 282.4, "r²SCAN": 290.3, "PBEsol": 250.1, "LDA": 252.0, "HSE06": 280.7, "RPA@r²SCAN": 287.3}, {"member": "n = 4 (Al40Mg4Zr4N48)", "r²SCAN+rVV10": 194.4, "r²SCAN": 201.9, "PBEsol": 162.9, "LDA": 161.2, "HSE06": 191.2}, {"member": "n = 8 (Al32Mg8Zr8N48)", "r²SCAN+rVV10": 140.2, "r²SCAN": 149.1, "PBEsol": 108.4, "LDA": 104.3, "HSE06": 136.9}], "agreement": {"margin": 2.0, "all methods": {"on_each_member's_sign": {"agree": 3, "disagree": 0}, "on_each_pair's_order": {"agree": 3, "disagree": 0}}, "r²SCAN against r²SCAN+rVV10": {"on_each_member's_sign": {"agree": 3, "disagree": 0}, "on_each_pair's_order": {"agree": 3, "disagree": 0}, "mean_difference": 8.1, "mean_absolute_difference_as_percent_of_the_mean_size": 3.9, "mean_absolute_difference_in_changes_between_members_as_percent_of_their_mean_size": 1.0}, "PBEsol against r²SCAN+rVV10": {"on_each_member's_sign": {"agree": 3, "disagree": 0}, "on_each_pair's_order": {"agree": 3, "disagree": 0}, "mean_difference": -31.9, "mean_absolute_difference_as_percent_of_the_mean_size": 15.5, "mean_absolute_difference_in_changes_between_members_as_percent_of_their_mean_size": 0.6}, "LDA against r²SCAN+rVV10": {"on_each_member's_sign": {"agree": 3, "disagree": 0}, "on_each_pair's_order": {"agree": 3, "disagree": 0}, "mean_difference": -33.2, "mean_absolute_difference_as_percent_of_the_mean_size": 16.1, "mean_absolute_difference_in_changes_between_members_as_percent_of_their_mean_size": 3.9}, "HSE06 against r²SCAN+rVV10": {"on_each_member's_sign": {"agree": 3, "disagree": 0}, "on_each_pair's_order": {"agree": 3, "disagree": 0}, "mean_difference": -2.73, "mean_absolute_difference_as_percent_of_the_mean_size": 1.3, "mean_absolute_difference_in_changes_between_members_as_percent_of_their_mean_size": 1.1}}}, {"quantity": "the barrier on the lowest free path found, in meV per formula unit", "methods_and_checks": ["DFT, from structures that the learned potential PET-MAD proposed. Each semilocal functional has its own relaxations, and any other method is a single point on those of r²SCAN+rVV10. A film is a bulk cell, strained from its own composition's stress-free wurtzite phase. A barrier is its top over the starting state, so it leaves out the larger climb from any lower structure on the way. On a free path the rows of atoms needn't reverse in step, so its barrier depends on the cell's size. The main method is r²SCAN+rVV10. The other methods have only the saddle that is highest in the main one. Barriers have no measured values. The nearest checks against measurements follow, for r²SCAN+rVV10. The steepest slope of a uniform reversal's energy against its polarisation, in stress-free cells, against alloy films' coercive fields: 4.0 times as large on 9 values (mark 50%). This missed our marks. In clamped AlScN it's 6 times. Films switch by nuclei and moving walls. That slope's relative changes, against those of coercive fields: the changes are 39% off; 12 of 14 go the right way. This met our marks."], "members": [{"member": "n = 0 (Al48N48)", "r²SCAN+rVV10": 86.8, "r²SCAN": 83.9, "PBEsol": 84.0, "LDA": 87.0, "HSE06": 84.4}, {"member": "n = 4 (Al40Mg4Zr4N48)", "r²SCAN+rVV10": 70.8, "r²SCAN": 68.9, "PBEsol": 68.3, "LDA": 70.0, "HSE06": 69.2}, {"member": "n = 8 (Al32Mg8Zr8N48)", "r²SCAN+rVV10": 52.0, "r²SCAN": 51.2, "PBEsol": 49.1, "LDA": 48.9, "HSE06": 50.9}], "agreement": {"margin": 2.0, "all methods": {"on_each_member's_sign": {"agree": 3, "disagree": 0}, "on_each_pair's_order": {"agree": 3, "disagree": 0}}, "r²SCAN against r²SCAN+rVV10": {"on_each_member's_sign": {"agree": 3, "disagree": 0}, "on_each_pair's_order": {"agree": 3, "disagree": 0}, "mean_difference": -1.87, "mean_absolute_difference_as_percent_of_the_mean_size": 2.7, "mean_absolute_difference_in_changes_between_members_as_percent_of_their_mean_size": 6.0}, "PBEsol against r²SCAN+rVV10": {"on_each_member's_sign": {"agree": 3, "disagree": 0}, "on_each_pair's_order": {"agree": 3, "disagree": 0}, "mean_difference": -2.73, "mean_absolute_difference_as_percent_of_the_mean_size": 3.9, "mean_absolute_difference_in_changes_between_members_as_percent_of_their_mean_size": 1.1}, "LDA against r²SCAN+rVV10": {"on_each_member's_sign": {"agree": 3, "disagree": 0}, "on_each_pair's_order": {"agree": 3, "disagree": 0}, "mean_difference": -1.23, "mean_absolute_difference_as_percent_of_the_mean_size": 2.0, "mean_absolute_difference_in_changes_between_members_as_percent_of_their_mean_size": 9.5}, "HSE06 against r²SCAN+rVV10": {"on_each_member's_sign": {"agree": 3, "disagree": 0}, "on_each_pair's_order": {"agree": 3, "disagree": 0}, "mean_difference": -1.7, "mean_absolute_difference_as_percent_of_the_mean_size": 2.4, "mean_absolute_difference_in_changes_between_members_as_percent_of_their_mean_size": 3.7}}}, {"quantity": "the polarisation that reverses by the layered hexagonal structure, in μC/cm²", "methods_and_checks": ["DFT, from structures that the learned potential PET-MAD proposed. Each semilocal functional has its own relaxations, and any other method is a single point on those of r²SCAN+rVV10. A film is a bulk cell, strained from its own composition's stress-free wurtzite phase. The nearest checks against measurements follow, for r²SCAN+rVV10. The polarisation, against the remanent one of AlScN, AlBN, AlYN, AlGdN, GaScN and ZnMgO films: 7% off on 15 values (mark 10%); the changes are 37% off; 6 of 6 go the right way. This met our marks."], "members": [{"member": "n = 0 (Al48N48)", "r²SCAN+rVV10": 125.6, "r²SCAN": 125.4, "PBEsol": 124.0, "LDA": 126.0}, {"member": "n = 4 (Al40Mg4Zr4N48)", "r²SCAN+rVV10": 112.7, "r²SCAN": 112.9, "PBEsol": 110.7, "LDA": 111.9}, {"member": "n = 8 (Al32Mg8Zr8N48)", "r²SCAN+rVV10": 101.7, "r²SCAN": 102.5, "PBEsol": 99.0, "LDA": 99.2}], "agreement": {"margin": 0.3, "all methods": {"on_each_member's_sign": {"agree": 3, "disagree": 0}, "on_each_pair's_order": {"agree": 3, "disagree": 0}}, "r²SCAN against r²SCAN+rVV10": {"on_each_member's_sign": {"agree": 3, "disagree": 0}, "on_each_pair's_order": {"agree": 3, "disagree": 0}, "mean_difference": 0.267, "mean_absolute_difference_as_percent_of_the_mean_size": 0.4, "mean_absolute_difference_in_changes_between_members_as_percent_of_their_mean_size": 4.2}, "PBEsol against r²SCAN+rVV10": {"on_each_member's_sign": {"agree": 3, "disagree": 0}, "on_each_pair's_order": {"agree": 3, "disagree": 0}, "mean_difference": -2.1, "mean_absolute_difference_as_percent_of_the_mean_size": 1.9, "mean_absolute_difference_in_changes_between_members_as_percent_of_their_mean_size": 4.6}, "LDA against r²SCAN+rVV10": {"on_each_member's_sign": {"agree": 3, "disagree": 0}, "on_each_pair's_order": {"agree": 3, "disagree": 0}, "mean_difference": -0.967, "mean_absolute_difference_as_percent_of_the_mean_size": 1.1, "mean_absolute_difference_in_changes_between_members_as_percent_of_their_mean_size": 12.1}}}]}